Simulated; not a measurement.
{"material": "amorphous SiO₂/largely crystalline HfO₂ with an oxide layer of 50% Ta and 50% Zr, at 10.9×10¹⁴ cations/cm²", "family": "thinner and thicker dipole layers between amorphous silica and largely crystalline hafnia", "design": {"dopant": "Ta", "codopant": "Zr", "share": 50, "cations": 12}, "added_cations_1e14_per_cm2": {"Ta": 5.44, "Zr": 5.44}, "method": "Learned potentials made this structure. NEP89 quenched the two films, and PET-MAD relaxed them, and then, with every mass set to 25 u, melted the middle of the stack at 5000 K, held it at 3200 K for 4.5 ps, cooled it to 1400 K in 9 ps and then to 100 K, and relaxed it. r²SCAN at 500 eV (PAW, Γ point, dipole correction) then relaxed it for up to 12 steps, towards 0.12 eV/Å. Atoms tagged 0 stayed where the potentials put them, and those tagged 2 moved as one body. The undoped stacks' and crystalline oxides' values were calculated beforehand in the DFT code, with the same PAW files. A threshold shift is the vacuum step of a blank, which is the same stack with a layer of HfO₂, less this stack's. The blank's layer has as many cations as this one. What HSE06 adds to the blank is taken from a blank with eight. No cell was tested for whether bonds still join the silica to the hafnia.", "check_against_measurements": "At this dose the method failed its check. With La, Al and Y, mean shifts from the blank were 0.37 V off, where predicting no shift gives 0.29, though the three came out in the measured order. From the stack with no layer, which wasn't the check's zero, they were 0.20 V off. The measured values were interpolated or scaled from other doses, and the other elements and quantities are unchecked at this one. Measured with Ta alone, in other stacks: about +0.1 V from a cap of unknown dose (Sato et al., VLSI Symposium 2008). No measured shift was compared for Zr.", "limits": "There is no silicon channel, gate metal or fixed charge, and the layer was put at the interface by hand. The potentials have no explicit long-range electrostatics. PET-MAD's energies favour large dipoles more than r²SCAN's do, so it probably exaggerates differences between layers. The slab's free faces can set its gap. The melt's height is fixed by an assumed volume for each oxide, which the added thickness mostly repeats.", "note": "This is one small glass. Its step scatters from glass to glass by 0.6 to 1.2 V, depending on the layer, so only the mean of many is a prediction. A state's shares are as the DFT code divides it among the atoms, and another division would give other shares.", "zero_of_the_shifts": "The blank only adds HfO₂ to HfO₂, which should shift nothing, yet its vacuum step lies 0.41 ± 0.05 V from that of the stack with no layer, for an unknown cause. So the zero of these shifts is unsure by about that much, and those from the blank were mostly more negative than the measured ones. This layer's mean shift is negative from the blank and positive from the stack with no layer, so the calculation doesn't show which way it moves a threshold.", "threshold_shift_of_all_cells_V": {"mean": -0.177, "standard_error": 0.065, "cells": 128, "mean_from_the_stack_with_no_layer": 0.232}, "r2SCAN": {"vacuum_step_hafnia_less_silica_eV": -1.876, "slab_gap_eV": 3.722, "highest_filled_state_shares": {"Si": 0.0, "O": 0.95, "Hf": 0.01, "Zr": 0.02, "Ta": 0.03}, "lowest_empty_state_shares": {"Si": 0.0, "O": 0.36, "Hf": 0.13, "Zr": 0.02, "Ta": 0.49}, "threshold_shift_V": 0.218, "largest_force_left_eV_per_angstrom": 0.243, "dopants": {"Ta": {"effective_coordination_number": 4.82, "oxygen_bond_angstrom": 1.932, "share_of_its_oxygens_on_Si": 0.08, "share_of_its_oxygens_on_Hf": 0.6}, "Zr": {"effective_coordination_number": 5.61, "oxygen_bond_angstrom": 2.092, "share_of_its_oxygens_on_Si": 0.03, "share_of_its_oxygens_on_Hf": 0.83}}, "Si_O_Si_bridges": 45, "oxygens_on_one_Si": 6, "O_O_bonds": 0}, "structure_from_the_learned_potentials": {"cell_angstrom": [10.5, 10.5, 31.0], "elements": "Si O Si Si Si O O O O Si O O Si O O O O O Si O O Si O O Si Si O Si O Si O O O O Si O O Si O Si O O O Si Si O Si Si Si O Si O O O Si O O O O O O O O Si O O O O O Si O O Hf O Hf O O O O O O Hf O O O Hf Hf O Hf O O Hf Hf Hf O O Hf O Hf O O Hf Hf Hf O Hf O O O Hf O O Hf Hf Hf O O O O O O Hf O O Hf O O O O O O O O O O Hf O O Hf Hf O O O O O O O Zr Ta O O Ta Ta O O Ta O Ta O O O O O O O O O O O O O Zr Zr O Zr Ta O O O Zr O O Zr", "tags": "000010011100010000011100110110011101101110000110110000111001101111001000221212122212212122222111211121122122221122122121122111222221111112111111111111111111111111111111111111111111111", "positions_angstrom": [[8.664, 9.329, 6.362], [10.185, 8.838, 6.301], [7.684, 6.596, 6.215], [7.259, 2.282, 8.641], [8.882, 8.43, 11.232], [2.057, 10.131, 6.283], [5.978, 1.662, 7.847], [2.613, 5.601, 11.388], [4.415, 7.41, 12.058], [2.841, 2.4, 9.186], [9.453, 3.037, 5.368], [3.985, 9.291, 7.758], [4.941, 5.082, 6.388], [10.306, 0.226, 9.577], [10.035, 4.465, 7.617], [1.264, 8.725, 8.347], [8.048, 9.364, 7.882], [1.68, 3.224, 8.414], [7.469, 8.053, 8.682], [1.09, 9.742, 16.821], [3.57, 7.301, 9.578], [1.914, 9.949, 12.498], [6.226, 5.941, 5.872], [8.746, 0.332, 5.752], [5.292, 4.378, 9.301], [3.913, 6.409, 10.904], [8.416, 2.32, 7.526], [9.144, 0.802, 10.596], [4.223, 3.187, 9.327], [5.539, 1.998, 6.302], [4.389, 0.881, 6.031], [0.182, 5.954, 12.428], [10.231, 8.165, 10.372], [7.848, 1.384, 9.836], [3.386, 0.126, 7.073], [2.492, 2.052, 10.714], [0.495, 4.859, 10.08], [2.026, 5.938, 6.236], [8.698, 10.01, 11.465], [4.724, 9.009, 12.009], [6.78, 3.722, 9.229], [6.88, 1.986, 5.379], [7.811, 8.13, 5.614], [4.512, 8.522, 9.06], [0.859, 4.606, 8.531], [9.639, 1.883, 11.705], [2.316, 2.365, 12.282], [1.22, 8.806, 6.725], [1.128, 5.011, 11.569], [5.098, 5.34, 10.577], [9.922, 4.499, 5.988], [8.8, 5.603, 5.593], [1.813, 5.718, 7.837], [5.887, 7.891, 8.541], [9.506, 6.452, 13.403], [1.254, 3.604, 12.401], [6.045, 9.285, 12.89], [4.932, 5.23, 7.992], [3.539, 5.602, 5.77], [1.767, 9.617, 10.901], [1.461, 1.039, 12.787], [0.9, 5.006, 5.472], [4.814, 9.424, 10.411], [0.677, 9.326, 9.742], [7.713, 7.92, 10.256], [8.819, 7.756, 12.684], [4.967, 3.49, 6.078], [1.839, 7.519, 5.983], [0.975, 9.096, 13.472], [8.409, 1.913, 5.955], [7.998, 6.759, 7.83], [3.024, 1.074, 8.316], [6.244, 5.196, 24.106], [7.356, 3.447, 23.815], [7.247, 8.996, 20.349], [10.077, 10.444, 23.618], [7.351, 6.122, 15.837], [7.687, 1.698, 25.629], [5.716, 1.656, 21.937], [4.878, 1.694, 25.581], [10.076, 3.44, 23.614], [3.58, 10.444, 25.204], [8.569, 3.311, 20.107], [2.108, 10.443, 23.812], [7.358, 10.449, 23.816], [4.682, 10.458, 21.449], [0.992, 1.694, 24.095], [4.945, 2.08, 17.159], [0.994, 8.694, 24.097], [2.436, 8.695, 25.627], [2.435, 1.696, 25.621], [8.832, 3.444, 25.202], [0.994, 5.193, 24.096], [8.428, 2.593, 18.183], [9.151, 3.177, 14.641], [3.058, 1.051, 15.449], [6.245, 8.698, 24.104], [3.762, 5.256, 21.103], [4.726, 6.881, 21.463], [6.166, 5.132, 21.982], [4.828, 10.447, 23.621], [10.015, 6.296, 17.828], [10.117, 3.629, 21.438], [8.831, 10.446, 25.204], [7.689, 5.195, 25.632], [0.011, 8.86, 15.251], [10.13, 1.695, 25.574], [4.878, 5.195, 25.58], [2.106, 6.944, 23.814], [6.242, 1.697, 24.105], [0.263, 6.621, 19.562], [2.85, 4.456, 18.332], [3.581, 6.943, 25.206], [3.578, 3.444, 25.204], [10.199, 10.161, 21.318], [10.075, 6.943, 23.614], [4.878, 8.694, 25.577], [6.05, 3.938, 19.625], [2.435, 5.194, 25.626], [8.907, 8.402, 21.39], [4.027, 2.583, 19.674], [8.834, 6.944, 25.205], [7.688, 8.7, 25.631], [0.454, 1.617, 21.695], [4.801, 3.53, 21.426], [7.509, 0.812, 17.788], [4.827, 6.944, 23.621], [10.13, 5.192, 25.571], [4.827, 3.444, 23.622], [2.107, 3.446, 23.809], [10.13, 8.689, 25.573], [2.043, 1.82, 18.16], [0.887, 3.35, 19.835], [8.931, 5.387, 21.527], [0.919, 8.652, 21.974], [7.41, 5.25, 20.266], [0.871, 5.136, 22.003], [7.356, 6.948, 23.821], [6.653, 7.149, 17.33], [4.505, 2.508, 15.008], [8.646, 0.053, 20.071], [5.756, 10.305, 19.783], [8.149, 0.826, 13.743], [2.777, 0.207, 20.595], [10.085, 6.944, 14.825], [7.63, 8.69, 18.427], [3.948, 4.212, 16.013], [4.735, 3.815, 18.038], [1.526, 1.058, 16.393], [3.101, 7.083, 15.3], [8.356, 5.342, 13.554], [2.296, 2.014, 20.277], [1.179, 3.677, 17.759], [0.49, 9.769, 19.47], [3.029, 2.54, 21.857], [7.614, 4.366, 15.049], [3.741, 10.007, 18.0], [9.69, 1.716, 13.644], [6.149, 3.583, 14.328], [7.357, 3.609, 16.853], [3.659, 8.378, 20.703], [1.19, 5.505, 16.868], [1.148, 2.951, 16.042], [5.026, 6.016, 17.592], [5.758, 0.774, 15.283], [2.678, 7.363, 18.09], [8.067, 6.037, 18.489], [3.601, 2.596, 13.204], [0.152, 0.699, 14.967], [9.88, 8.124, 17.247], [9.829, 4.17, 17.845], [5.553, 0.144, 17.443], [6.902, 9.863, 14.582], [6.052, 8.872, 16.341], [9.301, 9.998, 18.031], [3.13, 6.101, 16.734], [10.0, 1.443, 17.689], [8.682, 9.509, 15.562], [3.508, 9.829, 12.734], [10.396, 6.905, 21.488], [5.942, 8.852, 21.997], [6.307, 7.043, 20.135], [2.48, 9.018, 19.09]]}, "structure_after_r2SCAN": {"cell_angstrom": [10.5, 10.5, 31.0], "elements": "Si O Si Si Si O O O O Si O O Si O O O O O Si O O Si O O Si Si O Si O Si O O O O Si O O Si O Si O O O Si Si O Si Si Si O Si O O O Si O O O O O O O O Si O O O O O Si O O Hf O Hf O O O O O O Hf O O O Hf Hf O Hf O O Hf Hf Hf O O Hf O Hf O O Hf Hf Hf O Hf O O O Hf O O Hf Hf Hf O O O O O O Hf O O Hf O O O O O O O O O O Hf O O Hf Hf O O O O O O O Zr Ta O O Ta Ta O O Ta O Ta O O O O O O O O O O O O O Zr Zr O Zr Ta O O O Zr O O Zr", "tags": "000010011100010000011100110110011101101110000110110000111001101111001000221212122212212122222111211121122122221122122121122111222221111112111111111111111111111111111111111111111111111", "positions_angstrom": [[8.664, 9.329, 6.362], [10.185, 8.838, 6.301], [7.684, 6.596, 6.215], [7.259, 2.282, 8.641], [8.891, 8.449, 11.217], [2.057, 10.131, 6.283], [5.978, 1.662, 7.847], [2.661, 5.538, 11.354], [4.417, 7.417, 12.036], [2.845, 2.407, 9.161], [9.453, 3.037, 5.368], [3.985, 9.291, 7.758], [4.941, 5.082, 6.388], [10.295, 0.23, 9.551], [10.035, 4.465, 7.617], [1.264, 8.725, 8.347], [8.048, 9.364, 7.882], [1.68, 3.224, 8.414], [7.469, 8.053, 8.682], [1.23, 9.56, 16.546], [3.574, 7.298, 9.577], [1.938, 9.948, 12.435], [6.226, 5.941, 5.872], [8.746, 0.332, 5.752], [5.3, 4.38, 9.3], [3.938, 6.397, 10.891], [8.416, 2.32, 7.526], [9.155, 0.819, 10.585], [4.217, 3.196, 9.368], [5.539, 1.998, 6.302], [4.389, 0.881, 6.031], [0.286, 6.035, 12.433], [10.251, 8.188, 10.384], [7.847, 1.402, 9.848], [3.386, 0.126, 7.073], [2.388, 2.025, 10.642], [0.493, 4.876, 10.081], [2.026, 5.938, 6.236], [8.686, 10.022, 11.433], [4.729, 9.01, 11.96], [6.783, 3.725, 9.213], [6.88, 1.986, 5.379], [7.811, 8.13, 5.614], [4.512, 8.522, 9.06], [0.859, 4.606, 8.531], [9.7, 1.877, 11.685], [2.282, 2.377, 12.189], [1.22, 8.806, 6.725], [1.153, 5.03, 11.557], [5.146, 5.359, 10.569], [9.922, 4.499, 5.988], [8.8, 5.603, 5.593], [1.813, 5.718, 7.837], [5.887, 7.891, 8.541], [9.539, 6.455, 13.347], [1.225, 3.612, 12.392], [6.092, 9.292, 12.758], [4.932, 5.23, 7.992], [3.539, 5.602, 5.77], [1.804, 9.656, 10.839], [1.482, 1.042, 12.761], [0.9, 5.006, 5.472], [4.803, 9.448, 10.38], [0.68, 9.346, 9.723], [7.731, 7.902, 10.255], [8.861, 7.803, 12.696], [4.967, 3.49, 6.078], [1.839, 7.519, 5.983], [0.967, 9.065, 13.345], [8.409, 1.913, 5.955], [7.998, 6.759, 7.83], [3.024, 1.074, 8.316], [6.184, 5.203, 23.702], [7.296, 3.453, 23.412], [7.079, 9.005, 20.021], [10.017, 10.451, 23.214], [7.268, 6.13, 15.536], [7.626, 1.704, 25.226], [5.84, 1.674, 21.542], [4.818, 1.701, 25.178], [10.016, 3.446, 23.21], [3.52, 10.45, 24.801], [8.495, 3.357, 19.773], [2.048, 10.45, 23.409], [7.298, 10.455, 23.412], [4.558, 10.678, 21.116], [0.932, 1.7, 23.691], [4.756, 2.043, 16.901], [0.934, 8.7, 23.694], [2.376, 8.701, 25.224], [2.375, 1.703, 25.217], [8.772, 3.45, 24.799], [0.934, 5.199, 23.692], [8.277, 2.633, 17.882], [9.155, 3.167, 14.612], [3.209, 0.935, 15.021], [6.185, 8.705, 23.7], [3.651, 5.164, 20.878], [4.56, 6.878, 21.048], [6.111, 5.137, 21.596], [4.768, 10.453, 23.218], [9.925, 6.28, 17.345], [10.05, 3.675, 21.06], [8.771, 10.453, 24.801], [7.628, 5.202, 25.228], [-0.018, 8.895, 15.114], [10.07, 1.701, 25.17], [4.818, 5.202, 25.177], [2.046, 6.95, 23.41], [6.182, 1.704, 23.701], [0.194, 6.532, 19.122], [2.734, 4.384, 17.887], [3.52, 6.95, 24.802], [3.518, 3.45, 24.801], [10.044, 10.14, 20.963], [10.015, 6.949, 23.21], [4.818, 8.7, 25.174], [5.993, 3.912, 19.289], [2.375, 5.2, 25.223], [8.792, 8.366, 20.973], [3.837, 2.714, 19.407], [8.774, 6.951, 24.802], [7.628, 8.707, 25.228], [0.485, 1.62, 21.35], [4.76, 3.523, 21.078], [7.345, 0.87, 17.523], [4.767, 6.951, 23.217], [10.07, 5.199, 25.167], [4.767, 3.451, 23.218], [2.047, 3.452, 23.406], [10.07, 8.696, 25.17], [1.944, 1.735, 18.0], [0.844, 3.354, 19.519], [8.872, 5.417, 21.145], [0.81, 8.66, 21.588], [7.334, 5.275, 19.907], [0.805, 5.159, 21.607], [7.296, 6.954, 23.417], [6.522, 7.133, 17.029], [4.586, 2.511, 14.704], [8.439, 0.086, 19.832], [5.521, 10.288, 19.373], [8.337, 0.788, 13.683], [2.721, 0.096, 20.067], [10.003, 6.908, 14.834], [7.46, 8.723, 18.113], [4.003, 4.202, 15.657], [4.661, 3.825, 17.709], [1.883, 0.84, 16.223], [2.981, 6.889, 14.792], [8.436, 5.301, 13.349], [2.182, 1.912, 20.004], [1.051, 3.566, 17.433], [0.326, 9.777, 19.146], [3.25, 1.989, 21.597], [7.568, 4.344, 14.79], [3.433, 10.176, 17.468], [9.846, 1.729, 13.634], [6.196, 3.549, 13.926], [7.109, 3.631, 16.575], [3.364, 8.094, 20.128], [1.086, 5.364, 16.446], [1.322, 2.712, 15.799], [4.913, 5.996, 17.255], [5.868, 0.861, 15.052], [2.589, 7.352, 17.537], [8.001, 6.074, 18.139], [3.643, 2.639, 12.966], [0.246, 0.606, 14.94], [9.874, 8.191, 17.113], [9.701, 4.136, 17.411], [5.422, 0.138, 17.191], [6.948, 9.902, 14.426], [5.927, 8.891, 16.06], [9.1, 10.06, 17.737], [3.01, 5.996, 16.279], [9.853, 1.478, 17.521], [8.652, 9.579, 15.561], [3.525, 9.828, 12.695], [10.341, 6.913, 21.032], [5.724, 8.868, 21.591], [6.163, 7.034, 19.738], [2.27, 8.963, 18.594]]}, "run_times": ["melt and quench of 2 cells with the learned potential PET-MAD, 64 runs (183 atoms): 2,191 to 5,471 s each on 4 vCPUs (AMD EPYC, Intel Xeon).", "r²SCAN relaxation, 128 runs (183 atoms): 156 to 1,100 s each on 16 vCPUs (AMD EPYC, Intel Xeon).", "HSE06 single point, 4 runs (183 atoms): 549 to 808 s each on 16 vCPUs (AMD EPYC)."]}